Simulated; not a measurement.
{"formula": "Sr8Ga2Sn", "space_group": "C2/m", "property": "plasma frequency and Fermi velocity", "method": {"name": "r²SCAN", "program": "The DFT code and BoltzTraP2 26.3.1", "known_error": "In our tests on 28 metals, its plasma frequencies missed the measured ones by 13% in the median and were mostly too high, most of all in the magnets Fe and FeSn, at 1.7 and 2.6 times the measured."}, "notes": ["BoltzTraP2 interpolated the bands from 1130 irreducible k-points. The sums over the Fermi surface are at 300 K, without spin–orbit coupling. The plasma frequency is Drude's, unscreened. All electrons are taken to have one mean free path λ, which isn't calculated. Correlations that make electrons heavier are left out.", "These are the figures of the magnetic order that is given, and can change much with that order."], "caution": "The crystal's structure or ground state is in some doubt; see the notes after the results.", "structure": {"cell": {"a": 20.242, "b": 5.641, "c": 7.967, "beta": 108.71}, "sites": [["Sr", "4i", 0.0965, 0, 0.4511], ["Sr", "4i", 0.1717, 0, 0.9668], ["Sr", "4i", 0.295, 0, 0.6807], ["Sr", "4i", 0.4658, 0, 0.209], ["Ga", "4i", 0.3175, 0, 0.2991], ["Sn", "2a", 0, 0, 0]], "relaxed_in": "r²SCAN", "starting_structure": "a calculated one from the Alexandria database"}, "values": {"plasma_frequency_eV": 1.45, "rms_fermi_velocity_1e5_m_per_s": 2.83, "resistivity_times_mean_free_path_1e-16_ohm_m2": 71.5, "lowest_plasma_frequency_eV": 1.28, "highest_plasma_frequency_eV": 1.71, "resistivity_times_mean_free_path_along_best_axis_1e-16_ohm_m2": 55.7, "resistivity_times_mean_free_path_along_worst_axis_1e-16_ohm_m2": 88.1, "spin_polarisation_of_current_percent": 85}, "ground_state": {"method": "r²SCAN", "program": "dft", "energy_above_hull_meV_per_atom": 41, "magnetic_order": "ferromagnetic", "kind_of_order_is_decided_in_this_method": false}, "notes_on_the_results": {"notes": ["The plasma frequency is 1.71 eV normal to the bc plane, 1.33 along b and 1.28 along c, with a root mean square of 1.45.", "The resistivity times λ is 55.7 × 10⁻¹⁶ Ω m² normal to the bc plane, 79.0 along b and 88.1 along c, with a harmonic mean of 71.5.", "The mean plasma frequency is 1.40 eV for the majority spin and 0.40 eV for the minority spin, which add in squares. In these sums the two spins have 0.38 and 0.02 states per eV and atom, with root-mean-square velocities of 2.78 and 3.77 × 10⁵ m/s. With one relaxation time, the current's spin polarisation is 85%, in favour of the majority spin.", "The remaining notes are on the crystal's structure and ground state.", "DFT often gives a metal weak moments that the real one lacks, so this one's may not be real."]}, "run_times": {"this_property": ["r²SCAN single point with band energies, 7 runs (11 atoms, 243 k-points, spin-polarised): from 35 s (bands at 152 k-points) to 1.7 min (bands at 1,130 k-points) on 16 vCPUs (AMD EPYC), summing to 7.1 min.", "BoltzTraP2, band interpolation and Boltzmann transport, 4 runs (11 atoms, 10 bands): from 3 s (58 irreducible k-points) to 9 s (1,130 irreducible k-points) on 4 vCPUs (AMD EPYC), summing to 19 s.", "Together these used 1.9 vCPU-hours."]}}